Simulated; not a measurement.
{"formula": "Cu5Au6Si", "space_group": "Immm", "property": "orbital make-up of the electronic states", "method": {"name": "r²SCAN, with Löwdin's projections of the states", "program": "our DFT code", "known_error": "In our tests on 61 crystals, our DFT code and VASP agreed within 0.05 eV on a centre and 1 point on a share nine times in ten, but another choice of orbitals often changes a share by 10 to 60% of itself, and typically moves a centre by 0.1 eV, or by 0.3 for an early metal's d and 0.7 for a metal's p."}, "notes": ["Our DFT code projects the states on free atoms' orbitals, made orthogonal by Löwdin's method, and our own script averages over energy, so counts and shares are approximate.", "A shell's centre is the mean energy of the middle 80% of its filled states, over all its element's atoms, and its marks are the means around their 10% and 90% points. Its count includes its share of the bonds, so a formally empty shell has one too.", "Energies are from the Fermi level, and states are counted down to −12 eV, or −17 for Si 3p. A shell may have gaps between its marks, so its centre is a mean and needn't be a level. Weight in a distant band can pull a mark far out, and the centre too.", "Densities of states are of both spins, and are converged to about 5%, except beside narrow peaks and in dips. Those at the Fermi level are averaged over about 0.1 eV, so beside a steep edge they take in its tail.", "These states are calculated without spin–orbit coupling, which would split Au 5d."], "caution": "Some of these results are doubtful; see the notes after them.", "structure": {"cell": {"a": 4.282, "b": 6.427, "c": 12.815}, "sites": [["Cu", "2a", 0, 0, 0], ["Cu", "4i", 0, 0, 0.3218], ["Cu", "4j", 0.5, 0, 0.1662], ["Au", "4h", 0, 0.2413, 0.5], ["Au", "8l", 0, 0.2559, 0.163], ["Si", "2d", 0.5, 0, 0.5]], "relaxed_in": "r²SCAN", "starting_structure": "a calculated one from the Alexandria database"}, "values": {"filled_shells": {"Cu 3d": {"electrons_per_atom": 9.8, "centre_eV": -2.56, "lower_mark_eV": -4.6, "upper_mark_eV": -1.8}, "Au 5d": {"electrons_per_atom": 9.7, "centre_eV": -5.05, "lower_mark_eV": -6.7, "upper_mark_eV": -2.6}, "Si 3p": {"electrons_per_atom": 3.2, "centre_eV": -4.88, "lower_mark_eV": -8.0, "upper_mark_eV": -0.7}}, "states_at_the_fermi_level_per_eV_per_atom": 0.29, "mean_states_per_eV_per_atom_in_ranges_from_the_fermi_level": {"−1.5 to 0 eV": 0.35, "−0.3 to 0 eV": 0.3, "0 to 0.3 eV": 0.28, "0 to 1.5 eV": 0.25}, "shares_at_the_fermi_level_percent": {"Au 5d": 16, "Cu 3d": 16, "Si 3p": 13, "the rest": 56}, "states_at_the_fermi_level_per_eV_per_atom_of_its_element": {"Cu 3d": 0.11, "Au 5d": 0.092, "Si 3p": 0.45}}, "ground_state": {"method": "r²SCAN", "program": "our DFT code", "energy_above_hull_meV_per_atom": 48, "magnetic_order": "none"}, "notes_on_the_results": {"notes": ["Within 1.5 eV of the Fermi level the density of states, per eV and atom and averaged over about 0.1 eV, is highest (0.49) at the lower end of that range. Within 1.5 eV of the Fermi level it is lowest (0.22) at +1.10 eV.", "The rest of the states lies in shells that aren't named, such as most elements' outer s, or in no orbital, as between the atoms. At the Fermi level it is so large that the named shells are a poor description. Most metals' empty p shells aren't projected on, so their neighbours' counts and shares take in part of that weight."]}, "run_times": {"this_property": ["Our DFT code, r²SCAN single point with density of states (12 atoms, 9×9×9 k-mesh, 16×16×16 k-mesh for the density of states): 71 s on 16 vCPUs (AMD EPYC)."]}}